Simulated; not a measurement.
{"what": "The passage of one Al atom through monolayer h-BN with a Stone–Wales defect.", "series": ["Metals through monolayer h-BN with a Stone–Wales defect (the metal changes)", "Al through openings in monolayer h-BN (the opening changes)", "Al through sheets with a Stone–Wales defect (the sheet changes)"], "method": "Plane-wave PAW DFT in our DFT code, with a smooth cutoff about 510 eV, Gaussian smearing of 0.01 eV, a dipole correction and a search for lower electronic states at each minimum and top. Structures, and every value that names no other method, are from r²SCAN+rVV10 on Γ alone, at its own lattice constant. The values of HSE06+rVV10, rev-vdW-DF2, RPBE are single points at those structures, and not their own minima or saddles. HSE06's rVV10 has our DFT code's own fitted damping. RPBE has no dispersion. The periodic cell is neutral, with one guest, and the sheet free-standing, with no substrate, metal film or field. Energies are static, with no zero-point or thermal terms, and with collinear spin and no spin–orbit coupling.", "search": "The learned potential PET-MAD-S 1.6 proposed the structures: it dropped the atom on up to ten spots of each face (or of one, where they're alike) and put it at 16 random places in the sheet, all within 2.5 Å of the defect's middle, and relaxed 13 ways through, of which 3 had their minima relaxed in DFT. The minima and tops given here were then relaxed in r²SCAN+rVV10, with every atom free and the cell fixed, the tops by a climbing elastic band. The atom was also dropped into the widest channel in r²SCAN+rVV10 itself. The path is the lowest over all those hops, which may be joined through copies by symmetry. Hops that looked far lower than the highest weren't climbed. No path was tried on which the atom stays behind in place of one of the sheet's, so a lower route may exist.", "lab_check": "The barriers are unchecked, as we found no measured one for a metal's passage through a known opening. Against related measurements, mostly on supported sheets or bulk crystals, r²SCAN+rVV10 missed two of our marks. Taking a top under the free atom's energy plus 0.3 eV as passable, it gave 4 of 5 reported outcomes (3 of them inferred with DFT's help), but not the only one that was blocked, Au at bilayer silica. For K on graphene it gave a binding 46% (0.46 eV) stronger, and a height just over 7% lower, than those on graphite, against marks of 25% and 7%. It met our marks on 6 bond lengths in graphene's holes (1.2% off on average; 4 are EXAFS fits of N-doped carbon powders) and on adatoms' sites and magnetism (5 of 6 right, but not Co's site).", "known_errors": "The search can miss a lower path or minimum. A second one, with other random starts and twice the effort, moved 5 of 58 random cases' barriers by over 0.1 eV: one down by 0.4 eV (53%), and four up by 8 to 14%. Another learned potential led DFT to a barrier over 0.1 eV lower in 2 of 27 (by 4 to 5%), and to such a deeper minimum in 1 of 28 (by 7% of its binding). Cells about twice as large moved 10 barriers by 0.05 eV on average (1.5% of their mean, but 45% of the smallest), and their binding energies by up to 7%, though the cases that depend most on the k-mesh weren't among them. In 4 cases VASP, on the same structures, differed by up to 0.02 eV in the barrier (at most 8%) and up to 0.13 eV in the binding energy (29% of that one).", "definitions": "A minimum counts if the guest has pulled none of the sheet's atoms from its place and lies within 3.3 Å of the defect's axis, or else only where no other was found. A landing is the lowest such one that an atom dropped from that side relaxed into, which can lie within the sheet, or at which the proposed paths stopped at over 0.5 Å from the middle on that side, if the way from there has the same top. A barrier is the path's top over that landing, so it leaves out the energy to get away again afterwards. The binding energy is the free atom's and the empty sheet's, less that of the deepest minimum that counts, which needn't lie on the path. A height is over the sheet's middle plane, as that lies about the atom. The solid metal is fcc Al.", "empty_sheet": {"cell": "B36N36", "unstrained_lattice_constant_A": 2.499, "faces_are_alike": false, "widest_straight_channel_radius_to_the_nuclei_A": 1.52, "buckling_A": 1.64, "cell_moment_muB": {"r²SCAN+rVV10": 0.0, "HSE06+rVV10": 0.0, "rev-vdW-DF2": 0.0, "RPBE": 0.0}, "highest_filled_and_lowest_empty_level_from_the_upper_vacuum_eV": {"r²SCAN+rVV10": [-5.66, -1.74], "HSE06+rVV10": [-6.22, -1.52]}, "about": "This is the lowest form that was found from starts near the plain cut. One whose atoms have hopped to other sites could be lower.", "largest_move_as_the_opening_relaxed_A": 0.89}, "free_atom_moment_muB": {"r²SCAN+rVV10": 1.0, "HSE06+rVV10": 1.0, "rev-vdW-DF2": 1.0, "RPBE": 1.0}, "outcome": "In the atom's deepest minimum the rotated bond has turned back, so the defect is gone, which gains the sheet alone 7.2 eV in r²SCAN+rVV10. The lowest path that was found goes by way of that healed sheet, so its top is no barrier for passing through the defect, and neither that nor a binding energy is given.", "landing_from_above": {"height_A": 1.57, "nearest_neighbours_A": {"N": [1.82, 1.83]}, "guest_hirshfeld_moment_muB": 0.76, "guest_bader_charge_e": 1.69, "sheet_bonds_opened": ["N–N from 1.45 to 2.64 Å"], "largest_move_of_a_sheet_atom_A": 1.42, "cell_moment_muB": {"r²SCAN+rVV10": 1.0, "HSE06+rVV10": 1.0, "rev-vdW-DF2": 1.0, "RPBE": 1.0}, "highest_filled_and_lowest_empty_level_from_the_upper_vacuum_eV": {"r²SCAN+rVV10": [-4.88, -2.77], "HSE06+rVV10": [-5.26, -2.74]}}, "landing_from_below": {"height_A": -2.3, "nearest_neighbours_A": {"N": [2.28], "B": [2.4, 2.58, 2.6]}, "guest_hirshfeld_moment_muB": 0.34, "guest_bader_charge_e": 0.63, "largest_move_of_a_sheet_atom_A": 0.12, "cell_moment_muB": {"r²SCAN+rVV10": 1.0, "HSE06+rVV10": 1.0, "rev-vdW-DF2": 1.0, "RPBE": 1.0}, "highest_filled_and_lowest_empty_level_from_the_upper_vacuum_eV": {"r²SCAN+rVV10": [-3.66, -2.61], "HSE06+rVV10": [-3.92, -2.49]}}, "deepest_minimum": {"height_A": 2.71, "nearest_neighbours_A": {"N": [2.68], "B": [3.02, 3.02]}, "guest_hirshfeld_moment_muB": 0.75, "guest_bader_charge_e": 0.11, "sheet_bonds_opened": ["B–B from 1.69 to 2.49 Å", "N–N from 1.45 to 2.50 Å"], "sheet_bonds_made": ["B–N from 2.47 to 1.46 Å", "B–N from 2.64 to 1.45 Å"], "largest_move_of_a_sheet_atom_A": 1.05, "cell_moment_muB": {"r²SCAN+rVV10": 1.0, "HSE06+rVV10": 1.0, "rev-vdW-DF2": 1.0, "RPBE": 1.0}, "highest_filled_and_lowest_empty_level_from_the_upper_vacuum_eV": {"r²SCAN+rVV10": [-3.16, -2.43], "HSE06+rVV10": [-3.33, -2.25]}}, "top_of_the_path": {"height_A": -2.36, "nearest_neighbours_A": {"N": [2.04, 2.24]}, "guest_hirshfeld_moment_muB": 0.25, "guest_bader_charge_e": 0.67, "largest_move_of_a_sheet_atom_A": 1.65, "cell_moment_muB": {"r²SCAN+rVV10": 1.0, "HSE06+rVV10": 1.0, "rev-vdW-DF2": 1.0, "RPBE": 1.0}, "highest_filled_and_lowest_empty_level_from_the_upper_vacuum_eV": {"r²SCAN+rVV10": [-2.89, -2.34], "HSE06+rVV10": [-3.03, -2.15]}, "energy_of_bending_the_sheet_alone_eV": 0.49}, "path": {"about": "From above to below, in r²SCAN+rVV10. Energies count from the landing from above, and the images' include the smearing's entropy.", "steps": [{"minimum_eV": 0.0, "height_A": 1.57, "nearest_neighbours_A": {"N": [1.82, 1.83]}}, {"hop": "climbed", "top_eV": 0.58, "images_height_A": [1.57, 1.59, 1.31, 0.78, 0.37], "images_eV": [0.0, 0.1, 0.58, 0.07, -0.2], "images_cell_moment_muB": [1.0, 1.0, 1.0, 1.0, 1.0]}, {"minimum_eV": -0.2, "height_A": 0.37, "nearest_neighbours_A": {"N": [1.74, 1.76, 1.82]}}, {"hop": "climbed", "top_eV": 1.18, "images_height_A": [0.37, 0.24, -0.32, -0.77, -1.17, -1.56, -2.16, -2.94, -2.72], "images_eV": [-0.2, -0.11, 0.16, 0.27, 0.52, 1.18, -1.52, -3.8, -3.87], "images_cell_moment_muB": [1.0, 1.0, 1.0, 1.0, 1.0, 1.0, 1.0, 1.0, 1.0]}, {"minimum_eV": -3.87, "height_A": -2.72, "nearest_neighbours_A": {"N": [2.69], "B": [3.03, 3.03]}}, {"hop": "climbed", "top_eV": 3.19, "images_height_A": [-2.72, -2.89, -1.61, -1.57, -2.36, -2.34, -2.34, -2.42, -2.4], "images_eV": [-3.87, -3.84, -0.11, 0.01, 3.19, 2.77, 2.84, 2.81, 2.69], "images_cell_moment_muB": [1.0, 1.0, 1.0, 1.0, 1.0, 1.0, 1.0, 1.0, 1.0], "its_dips_relaxed": [{"minimum_eV": 2.74, "height_A": -2.28, "nearest_neighbours_A": {"N": [2.11], "B": [2.34]}}]}, {"minimum_eV": 2.69, "height_A": -2.4, "nearest_neighbours_A": {"B": [2.29], "N": [2.34]}}, {"hop": "climbed", "top_eV": 2.89, "images_height_A": [-2.4, -2.29, -2.4, -2.31, -2.3], "images_eV": [2.69, 2.73, 2.89, 2.67, 2.6], "images_cell_moment_muB": [1.0, 1.0, 1.0, 1.0, 1.0]}, {"minimum_eV": 2.6, "height_A": -2.3, "nearest_neighbours_A": {"N": [2.28], "B": [2.4, 2.58, 2.6]}}], "crosses_this_far_from_the_axis_A": 0.6, "higher_paths_tops_eV": [3.33]}, "structures": {"about": "Cartesian positions in Å, from r²SCAN+rVV10, of the guest and of 24 of the sheet's atoms about its way.", "cell": [[14.996, 0.0, 0.0], [-7.498, 12.987, 0.0], [0.0, 0.0, 14.0]], "empty": ["B -0.38 -0.44 -0.41", "N 0.29 0.62 0.12", "B -1.72 2.45 0.18", "N -0.36 1.90 0.38", "N -1.79 3.93 0.28", "B 0.43 -1.92 -0.59", "N 1.75 -2.51 -0.36", "B 1.76 0.66 0.34", "N 2.94 -0.26 0.14", "B 0.75 2.72 0.72", "N 1.98 1.99 0.79", "B -0.60 4.75 0.47", "N 0.67 4.13 0.76", "B 2.96 -1.73 -0.09", "B 3.22 2.64 0.67", "N -4.33 -0.40 -0.32", "N -3.21 -2.63 -0.62", "B -3.01 0.27 -0.32", "N -1.82 -0.55 -0.58", "B -4.26 2.45 -0.03", "N -2.97 1.72 -0.06", "B -0.67 -4.13 -0.63", "B -1.95 -1.98 -0.74", "N -0.71 -2.74 -0.86"], "landing_from_above": ["Al -0.88 0.54 1.95", "B -0.10 -0.49 0.09", "N 0.64 -0.18 1.24", "B -1.86 2.64 0.45", "N -0.69 2.09 1.01", "N -1.88 4.03 0.09", "B 0.53 -1.86 -0.56", "N 1.82 -2.49 -0.45", "B 1.88 0.42 0.76", "N 3.05 -0.34 0.29", "B 0.60 2.64 0.69", "N 1.87 1.88 0.70", "B -0.63 4.74 0.10", "N 0.62 4.03 0.27", "B 3.05 -1.76 -0.09", "B 3.11 2.56 0.39", "N -4.29 -0.36 0.04", "N -3.14 -2.56 -0.18", "B -3.00 0.35 0.14", "N -1.71 -0.47 0.17", "B -4.33 2.51 0.09", "N -3.06 1.80 0.25", "B -0.66 -4.06 -0.49", "B -1.88 -1.89 -0.21", "N -0.69 -2.63 -0.56"], "landing_from_below": ["Al -0.45 -1.35 -2.76", "B -0.36 -0.46 -0.33", "N 0.29 0.61 0.25", "B -1.71 2.44 0.22", "N -0.35 1.89 0.44", "N -1.79 3.92 0.30", "B 0.45 -1.88 -0.59", "N 1.76 -2.51 -0.33", "B 1.76 0.65 0.42", "N 2.94 -0.26 0.20", "B 0.75 2.73 0.74", "N 1.98 2.00 0.82", "B -0.60 4.75 0.47", "N 0.67 4.13 0.75", "B 2.96 -1.73 -0.05", "B 3.23 2.64 0.67", "N -4.33 -0.40 -0.32", "N -3.22 -2.64 -0.64", "B -3.02 0.27 -0.31", "N -1.82 -0.57 -0.57", "B -4.26 2.45 -0.02", "N -2.97 1.71 -0.04", "B -0.67 -4.13 -0.71", "B -1.98 -1.99 -0.76", "N -0.73 -2.72 -0.95"], "deepest_minimum": ["Al -0.35 1.65 2.77", "B -0.63 0.35 0.06", "N 0.63 -0.36 0.03", "B -1.88 2.53 0.04", "N -0.62 1.80 0.11", "N -1.87 3.97 0.02", "B 0.62 -1.81 0.01", "N 1.87 -2.53 0.01", "B 1.88 0.36 0.02", "N 3.12 -0.36 0.01", "B 0.63 2.54 0.06", "N 1.88 1.80 0.03", "B -0.62 4.69 0.00", "N 0.63 3.97 -0.02", "B 3.12 -1.80 0.01", "B 3.13 2.53 0.01", "N -4.37 -0.36 -0.01", "N -3.12 -2.53 -0.03", "B -3.13 0.36 0.00", "N -1.88 -0.36 -0.02", "B -4.38 2.53 0.01", "N -3.12 1.80 0.02", "B -0.63 -3.97 -0.01", "B -1.88 -1.81 -0.02", "N -0.62 -2.53 -0.01"], "top_of_the_path": ["Al -0.54 0.63 -2.64", "B -0.36 -0.47 0.07", "N 0.28 0.47 -0.78", "B -1.77 2.46 -0.40", "N -0.42 1.90 -0.80", "N -1.81 3.94 -0.37", "B 0.44 -1.88 0.41", "N 1.76 -2.51 0.20", "B 1.80 0.61 -0.61", "N 2.95 -0.28 -0.36", "B 0.75 2.73 -0.74", "N 1.99 2.00 -0.73", "B -0.60 4.75 -0.39", "N 0.68 4.11 -0.55", "B 2.97 -1.75 -0.09", "B 3.22 2.64 -0.48", "N -4.33 -0.40 0.23", "N -3.20 -2.60 0.65", "B -3.01 0.26 0.14", "N -1.81 -0.54 0.33", "B -4.28 2.46 -0.09", "N -2.99 1.72 -0.14", "B -0.65 -4.09 0.67", "B -1.94 -1.94 0.66", "N -0.70 -2.68 0.79"]}, "run_times": ["relaxation with r²SCAN+rVV10 in our DFT code (2 atoms): 4 s on 8 vCPUs (AMD EPYC).", "starting structures, relaxed by the learned potential PET-MAD-S 1.6 (72 atoms): 128 s on 4 vCPUs (AMD EPYC).", "r²SCAN+rVV10 relaxations in our DFT code, with searches for lower electronic states, 25 runs (72 to 73 atoms): 30 to 176 s each on 16 vCPUs (AMD EPYC).", "a search for resting places and paths, by the learned potential PET-MAD-S 1.6 (73 atoms): 2,331 s on 8 vCPUs (AMD EPYC).", "r²SCAN+rVV10 climbing elastic band in our DFT code, with a search for lower electronic states at its top, 8 runs (73 atoms): 499 to 1,301 s each on 16 vCPUs (AMD EPYC, Intel Xeon).", "single points in our DFT code, with searches for lower electronic states, by r²SCAN+rVV10, rev-vdW-DF2, RPBE, 6 runs (1 to 73 atoms): 46 to 500 s each on 16 vCPUs (AMD EPYC).", "HSE06+rVV10 single point in our DFT code, started from r²SCAN+rVV10's, with searches for lower electronic states, 6 runs (1 to 73 atoms): 16 to 45 s each on one H200.", "single points in our DFT code, with searches for lower electronic states, by r²SCAN+rVV10 (72 atoms): 34 s on 16 vCPUs (AMD EPYC).", "r²SCAN+rVV10 relaxation of the solid metal in our DFT code (1 atoms): 8 s on 8 vCPUs (AMD EPYC)."]}